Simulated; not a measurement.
{"fragment": "MoO2Br2", "formula": "MoO2Br2", "covered_by": "CH3*, 8 in the cell, or 6.5 a nm²", "face": "tetragonal MoSi₂(112)", "about": "Part of a network of reactions for the thermal atomic layer deposition of MoSi2 on itself. The slab was cut from the crystal at rev-vdW-DF2's lattice (a = 3.215, c = 7.867 Å), and is 8.3 Å thick, with its lowest 57% of atoms held and Si outermost. In rev-vdW-DF2 it had the lowest surface energy of 19 endings of 9 low-index faces that aren't polar, each in its smallest cell, at chemical potentials midway between those of the film's equilibria with its two neighbouring solids. In rev-vdW-DF2's tests of this slab with Cl, CO and an adatom, a finer k-mesh than the energies' moved an energy of adsorption by up to 0.02 eV (1.8%), a wider cell (where the site was the same) by 0.03 eV (2.3%), and more held layers by 0.09 eV (7.4%), where the percentages are of those energies' mean size. Its outer atoms shift off their symmetric places, in patterns that lie within 0.02 eV a cell of one another. The film is taken to be this form of the crystal, though it may grow in another, or be amorphous.", "method": "Plane-wave PAW DFT in our DFT code. rev-vdW-DF2 made the structures and vibrations, from starts that learned potentials proposed, and r²SCAN+rVV10, optB88-vdW and RPBE are single points on those structures. optB88-vdW is close kin to rev-vdW-DF2, so their agreement shows little. RPBE has no dispersion, so it binds large fragments too weakly, to the slab and to each other. A star marks what is adsorbed. Energies are electronic, with no zero-point energy unless they say so. PET-MAD ran with D3 dispersion. The slab is Mo24Si60, with its lowest 48 atoms held, in a cell of 1.24 nm² by 27.5 Å, with a dipole correction. Its k-mesh is 2×2 shifted for structures and 3×3 for energies, which are extrapolated from a Gaussian smearing of 0.2 eV. Each energy had a search for lower electronic states. rev-vdW-DF2's also tested for a magnet, and the other methods have spin only where it found one. In a bond or a structure the slab's atoms are marked (s) and the layer's (l), and z is from the slab's highest atom under the layer alone. Atoms count as bonded within 1.22 times the sum of their covalent radii plus 0.1 Å, and hollows of different stacking aren't told apart. Wavenumbers are with the slab held still, so by the reduced mass the stretch of a bond to one of its atoms is too low, by up to about half where that atom is much the lighter. The layer is held still too, so the stretch of a heavy atom's bond to one of its light atoms can be several times too low. The layer's copies are spectators, and whatever the equation names is added to them. Every structure has that same count, which stay whole on the slab but are arranged anew, and its energy is taken against the layer alone, as its own search arranged it, which needn't be the lowest way. What is added can squeeze the spectators into the rest of a small cell, which can cost more than on a wide face at this coverage. Only a metal atom that is added, bare or in a complex, may bond to spectators, and not if one of its ligands is their like. Any other bond to one counts as another species, and so as another step. Whether such a layer would form, or last at a process's temperature, isn't tested here.", "the_layer_alone_in_rev-vdW-DF2": {"copies_by_their_bonds": {"C to 1 Si": 7, "C to 1 Mo and 1 Si; H to 1 Mo": 1}, "it_rebuilds_the_face": "It moves atoms of the slab by up to about 1.2 Å."}, "known_errors": ["Against 9 binding energies of H, O and small molecules on Ru, Rh and Ir, derived from measurements, the mean absolute error was 0.33 eV (29% of the mean size) in rev-vdW-DF2, 0.49 (43%) in r²SCAN+rVV10, 0.33 (29%) in optB88-vdW and 0.29 (25%) in RPBE. In rev-vdW-DF2, all of them were too strong. RPBE's error is mostly that of NH₃ and two alkanes, which it binds too weakly or not at all. In rev-vdW-DF2, 7 differences between them of over 0.2 eV (0.61 on average) were 25% off, and 100% had the right sign. So rev-vdW-DF2 missed our pass mark (0.2 eV and 25%, with differences under 50% off and 85% right in sign). Trends between faces are barely tested. No measured case had a halogen, a precursor or a large ligand, or was on Mo or a compound.", "In all 26 whole reactions that were checked against tabulated enthalpies (of metal halides, carbonyls and RuO₄), all four methods put the way from the gaseous precursor to the film too far uphill, by a mean 1.6 to 1.9 eV a molecule (47% to 57% of the mean size). Their spread doesn't show this error, and how it's shared among the steps is unknown.", "That check is of clean faces. Among spectators only two values were checked, water's binding among O on Ru and CO's barrier to burning among O on Rh (with 0.44 of a layer, against the measured 0.5), and the mean absolute error was 0.18 eV (20% of the mean size) in rev-vdW-DF2, 0.33 (37%) in r²SCAN+rVV10, 0.18 (21%) in optB88-vdW and 0.27 (30%) in RPBE. These are too few for a pass.", "A lower arrangement may exist. A fragment that is no step's reactant has seldom had such a start.", "Of 161 random states and tops on covered faces, a search twice as long from another seed found one lower by over 0.1 eV for 29 (18%), by 1.12 eV at most, and only a higher one for 25. It found one for 1 of the 2 that had none.", "In 14 random cases with no spin in the narrower cells, VASP's r²SCAN+rVV10 gave the saddles' heights over their two ends within 0.008 eV of this program's on average (1.0% of their mean size), and 0.04 eV at worst."], "search": "The learned potential PET-MAD relaxed 112 starts, and then 96 changes to the lowest. The starts brought the free molecule down onto the layer or into a hole in it, or took its poses from the clean face, so a lower form may lie behind a barrier. Some were set aside, as one of the slab's atoms left its site (14 starts); it broke up (13 starts). Another learned potential relaxed the lowest again. DFT relaxed 5 of the proposed structures.", "reaction": "MoO2Br2(g) → MoO2Br2*", "its_energy_eV": {"covered": {"rev-vdW-DF2": -1.5, "r²SCAN+rVV10": -1.86, "optB88-vdW": -1.67, "RPBE": 1.27, "range": "3.13 eV, 199% of their mean size (0.36 eV without RPBE)", "signs": "differ, but only by RPBE's"}, "clean": {"rev-vdW-DF2": -3.04, "r²SCAN+rVV10": -3.33, "optB88-vdW": -3.1, "RPBE": -1.43}}, "rise_from_the_clean_face_eV": {"rev-vdW-DF2": 1.54, "r²SCAN+rVV10": 1.47, "optB88-vdW": 1.42, "RPBE": 2.69, "range": "1.27 eV, 71% of their mean size (0.12 eV without RPBE)", "signs": "agree"}, "entrance": {"about": "A rough estimate of what it costs to get through the layer. PET-MAD pressed the molecule through the layer onto the slab and lifted it off in several ways, and DFT relaxed only the highest point of the lowest one or two, with the height of its centre held and springs that keep its bonds from stretching far, which can raise it. A point whose layer then moved by over 0.8 Å is passed over, so the easiest way in may be lower. It lay 1.8 Å from the slab. That is no saddle, it includes any rearranging of the layer, and the factor has no entropy. In rev-vdW-DF2 it takes 1.4 eV/Å to hold it there, so it's on a steep slope, and the top lies elsewhere. The layer moved by up to 0.4 Å in that relaxation, so a point further in may lie higher.", "above_the_free_molecule_eV": {"rev-vdW-DF2": 0.26, "r²SCAN+rVV10": -0.08, "optB88-vdW": 0.08, "RPBE": 1.98, "range": "2.06 eV, 343% of their mean size (0.34 eV without RPBE)", "signs": "differ"}, "°C": [200, 300, 400], "log10_Boltzmann_factor": {"rev-vdW-DF2": [-2.8, -2.3, -2.0], "r²SCAN+rVV10": [0.0, 0.0, 0.0], "optB88-vdW": [-0.8, -0.7, -0.6], "RPBE": [-21.1, -17.4, -14.8], "range": [21.1, 17.4, 14.8], "range_without_RPBE": [2.8, 2.3, 2.0]}}, "in_rev-vdW-DF2": {"bonded": "Mo to 2 Mo and 5 Si; Br to 1 Si; O to 1 Mo and 2 Si; O to 2 Si", "bonded_on_the_clean_face": "Mo to 1 Mo and 3 Si; Br to 1 Si; O to 1 Si (×2)", "bonds_to_the_slab_Å": {"Mo1–Si(s)": [2.48, 2.48, 2.73, 2.79, 2.92], "Mo1–Mo(s)": [2.81, 3.27], "Br3–Si(s)": [2.39], "O4–Si(s)": [1.74, 1.84], "O4–Mo(s)": [2.23], "O5–Si(s)": [1.77, 1.82]}, "own_bonds_Å": {"Mo1–Br2": 2.57, "Mo1–Br3": 2.85, "Mo1–O4": 2.24, "Mo1–O5": 2.1}, "bader_charge_e": -3.31, "bader_charges_e": {"Mo1": 0.85, "Br2": -0.54, "Br3": -0.54, "O4": -1.55, "O5": -1.53}, "work_function_eV": {"the_layer_alone": 4.03, "with_it": 4.67}, "to_the_nearest_spectators_Å": ["O5–H(l) 2.52", "Br2–H(l) 2.75", "Br2–H(l) 2.81"], "structure_Å": "Mo1 0.00 0.00 0.29; Br2 0.02 1.26 2.53; Br3 0.76 -2.15 2.00; O4 2.00 0.94 -0.06; O5 -1.97 -0.59 0.69; Si(s) -0.45 0.05 -2.15; Mo(s) 1.99 -0.69 -1.57; Mo(s) -1.21 2.41 -1.55; Si(s) 1.12 2.17 -0.93; Si(s) -2.01 -1.63 -0.74; Si(s) 0.41 -2.36 -0.35; Si(s) -2.77 0.90 0.02; Si(s) 3.84 0.94 0.08; H(l) -3.50 -1.96 2.16; H(l) 2.73 0.89 2.29; H(l) -0.75 3.94 2.16"}, "doubts": ["Some of these results are doubtful; see the notes after them."], "notes_on_the_results": {"doubts": ["MoO2Br2*, with the layer, moves an atom of the slab by about 1.19 Å, so it doesn't simply lie on the face as that was cut.", "On PET-MAD 15 of 112 starts of MoO2Br2* broke up, so it may split where it reaches the slab, as most of those starts put it in a ready hole in the layer. Its state is only the lowest that stayed whole.", "In rev-vdW-DF2 3 of 5 starts of MoO2Br2* on the clean face didn't stay as they were. The lowest of those became MoO2* + 2 Br*, 1.08 eV below the given state, which may be short-lived."]}, "run_times": ["a search for a fragment's layers with the learned potential PET-MAD (156 atoms): 6,639 s on 16 vCPUs (AMD EPYC).", "anneals by molecular dynamics, and relaxations with a learned potential, and not DFT (116 atoms): 93 s on one shared H100.", "relaxations with a learned potential, and not DFT, 2 runs (116 to 121 atoms): 1 to 2 s each on one shared H100.", "rev-vdW-DF2 relaxation of a slab in our DFT code, 10 runs (116 to 121 atoms): 142 to 508 s each on 16 vCPUs (AMD EPYC, Intel Xeon).", "rev-vdW-DF2 single point on a slab in our DFT code, with a search for lower electronic states, 5 runs (116 to 121 atoms): 44 to 306 s each on 16 vCPUs (AMD EPYC, Intel Xeon).", "a search for a fragment's poses with the learned potential PET-MAD (89 atoms): 1,101 s on 16 vCPUs (AMD EPYC).", "a search for a fragment's poses among spectators with the learned potential PET-MAD (121 atoms): 2,411 s on 16 vCPUs (AMD EPYC).", "r²SCAN+rVV10 single point on a slab in our DFT code, with a search for lower electronic states, 3 runs (116 to 121 atoms): 129 to 150 s each on 16 vCPUs (AMD EPYC).", "optB88-vdW single point on a slab in our DFT code, with a search for lower electronic states, 3 runs (116 to 121 atoms): 34 to 69 s each on 16 vCPUs (AMD EPYC).", "RPBE single point on a slab in our DFT code, with a search for lower electronic states, 3 runs (116 to 121 atoms): 36 to 132 s each on 16 vCPUs (AMD EPYC, Intel Xeon).", "rev-vdW-DF2 force constants of an adsorbate by finite differences in our DFT code (121 atoms): 1,117 s on 16 vCPUs (Intel Xeon).", "rev-vdW-DF2 relaxation with a molecule's height held in our DFT code, with the learned potential PET-MAD choosing the steps, 2 runs (121 atoms): 198 to 214 s each on 16 vCPUs (AMD EPYC).", "rev-vdW-DF2 single point on a slab in our DFT code, with a search for lower electronic states (121 atoms): 167 s on 32 vCPUs (AMD EPYC).", "r²SCAN+rVV10 single point on a slab in our DFT code, with a search for lower electronic states (121 atoms): 172 s on 32 vCPUs (AMD EPYC).", "optB88-vdW single point on a slab in our DFT code, with a search for lower electronic states (121 atoms): 110 s on 32 vCPUs (AMD EPYC).", "RPBE single point on a slab in our DFT code, with a search for lower electronic states (121 atoms): 93 s on 32 vCPUs (AMD EPYC)."]}